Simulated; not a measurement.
{"formula": "CaY2Zn", "space_group": "P4/mmm", "property": "a calculation that gave no result", "of": {"calculation": "magnetocrystalline anisotropy", "settings": {"functional": "r2SCAN", "self-consistent": false}}, "method": {"name": "magnetocrystalline anisotropy, for the crystal as relaxed in r²SCAN", "program": "dft"}, "caution": "The crystal's structure or ground state is in some doubt; see the notes after the results.", "structure": {"cell": {"a": 3.619, "c": 9.247}, "sites": [["Ca", "1a", 0, 0, 0], ["Y", "2h", 0.5, 0.5, 0.3188], ["Zn", "1b", 0, 0, 0.5]], "relaxed_in": "r²SCAN", "starting_structure": "a calculated one from the Alexandria database"}, "ground_state": {"method": "r²SCAN", "program": "dft", "energy_above_hull_meV_per_atom": 72, "magnetic_order": "antiferromagnetic"}, "notes_on_the_results": {"notes": ["The anisotropy is not settled, since the spins' response to spin–orbit coupling could not be solved.", "The remaining notes are on the crystal's structure and ground state.", "Only some starts reach its moments, and DFT often gives such a metal moments that the real one lacks, so this one's may not be real."]}, "run_times": {"this_calculation": ["r²SCAN single point with force-theorem magnetic anisotropy, stopped by an error, 2 runs (8 atoms, 243 k-points, spin-polarised): 24 to 40 s each on 16 vCPUs (AMD EPYC)."]}}